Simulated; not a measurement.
{"formula": "Y2NiIr3Si4", "space_group": "P-4m2", "property": "orbital make-up of the electronic states", "method": {"name": "r²SCAN, with Löwdin's projections of the states", "program": "our DFT code", "known_error": "In our tests on 61 crystals, our DFT code and VASP agreed within 0.05 eV on a centre and 1 point on a share nine times in ten, but another choice of orbitals often changes a share by 10 to 60% of itself, and typically moves a centre by 0.1 eV, or by 0.3 for an early metal's d and 0.7 for a metal's p."}, "notes": ["Our DFT code projects the states on free atoms' orbitals, made orthogonal by Löwdin's method, and our own script averages over energy, so counts and shares are approximate.", "A shell's centre is the mean energy of the middle 80% of its filled states, over all its element's atoms, and its marks are the means around their 10% and 90% points. Its count includes its share of the bonds, so a formally empty shell has one too.", "Energies are from the Fermi level, and states are counted down to −12 eV, or −17 for Y 4d and Si 3p. A shell may have gaps between its marks, so its centre is a mean and needn't be a level. Weight in a distant band can pull a mark far out, and the centre too.", "Densities of states are of both spins, and are converged to about 5%, except beside narrow peaks and in dips. Those at the Fermi level are averaged over about 0.1 eV, so beside a steep edge they take in its tail.", "The rest of the states lies in shells that aren't named, such as most elements' outer s, or in no orbital, as between the atoms. Most metals' empty p shells aren't projected on, so their neighbours' counts and shares take in part of that weight.", "The d shell of Y is wide enough to take in part of the neighbours' states, so its weight in the filled states and at the Fermi level can be too high.", "These states are calculated without spin–orbit coupling, which would split Ir 5d."], "caution": "The crystal's structure or ground state is in some doubt; see the notes after the results.", "values": {"filled_shells": {"Y 4d": {"electrons_per_atom": 2.1, "centre_eV": -2.93, "lower_mark_eV": -8.0, "upper_mark_eV": -0.3}, "Ni 3d": {"electrons_per_atom": 8.8, "centre_eV": -2.36, "lower_mark_eV": -3.9, "upper_mark_eV": -1.3}, "Ir 5d": {"electrons_per_atom": 8.1, "centre_eV": -3.53, "lower_mark_eV": -6.0, "upper_mark_eV": -1.4}, "Si 3p": {"electrons_per_atom": 2.8, "centre_eV": -4.16, "lower_mark_eV": -7.1, "upper_mark_eV": -0.8}}, "states_at_the_fermi_level_per_eV_per_atom": 0.48, "mean_states_per_eV_per_atom_in_ranges_from_the_fermi_level": {"−1.5 to 0 eV": 0.52, "−0.3 to 0 eV": 0.59, "0 to 0.3 eV": 0.42, "0 to 1.5 eV": 0.39}, "shares_at_the_fermi_level_percent": {"Ir 5d": 27, "Si 3p": 27, "Y 4d": 26, "Ni 3d": 9, "the rest": 10}, "states_at_the_fermi_level_per_eV_per_atom_of_its_element": {"Y 4d": 0.63, "Ni 3d": 0.44, "Ir 5d": 0.43, "Si 3p": 0.32}}, "structure": {"cell": {"a": 4.061, "c": 9.877}, "sites": [["Y", "2g", 0, 0.5, 0.2513], ["Ni", "1a", 0, 0, 0], ["Ir", "1b", 0.5, 0.5, 0], ["Ir", "2g", 0, 0.5, 0.6309], ["Si", "1c", 0.5, 0.5, 0.5], ["Si", "1d", 0, 0, 0.5], ["Si", "2g", 0, 0.5, 0.8713]], "relaxed_in": "r²SCAN", "starting_structure": "a calculated one from the Alexandria database"}, "ground_state": {"method": "r²SCAN", "program": "our DFT code", "energy_above_hull_meV_per_atom": 62, "magnetic_order": "ferromagnetic", "kind_of_order_is_decided_in_this_method": false}, "notes_on_the_results": {"notes": ["Within 1.5 eV of the Fermi level the density of states, per eV and atom and averaged over about 0.1 eV, is highest (0.63) at −0.20 eV. Within 1.5 eV of the Fermi level it is lowest (0.29) at +1.20 eV.", "The remaining notes are on the crystal's structure and ground state.", "The magnetic order is undecided, since the lowest states are too close to rank with confidence. DFT often gives a metal weak moments that the real one lacks, so this one's may not be real."]}, "run_times": {"this_property": ["Our DFT code, r²SCAN single point with density of states (10 atoms, 324 k-points, 1,792-point k-mesh for the density of states, spin-polarised): 37 s on 16 vCPUs (AMD EPYC)."]}}